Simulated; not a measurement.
{"formula": "TlNbOBr4", "space_group": "C2", "property": "second-order optical susceptibility", "method": {"name": "r²SCAN perturbation theory to third order, for the electrons at low frequency with the ions held, on the structure from r²SCAN+rVV10", "program": "The DFT code, with our own scripts for the figures over directions", "known_error": "In our tests on CdTe, ZnGeP₂, GaAs and ZnO, whose gaps in r²SCAN are under 1.5 eV, the largest entries were 1.2, 1.2, 1.35 and 3.2 times those measured with infrared light (ZnO's by Zu et al., arXiv:2304.14532), and a smaller entry was far rougher."}, "notes": ["The response has local fields but no excitons, and keeps r²SCAN's own gap, which is about 1.5 eV on its k-mesh, though a mesh can miss the band edges.", "d is half of χ⁽²⁾, in Voigt's notation with x along a, y along b and z normal to both. Symmetry, and Kleinman's at low frequency, gives the entries that aren't listed, and all change sign in the inverted crystal.", "A powder's d is Kurtz and Perry's root mean square over orientations, which ignores phase matching. The largest d is a size, without its sign.", "Miller's ratio is the powder's d over the cube of the mean linear susceptibility.", "The tests that give the known error had no compound of Tl.", "The values leave out spin–orbit coupling.", "The remaining notes are on the crystal's structure and ground state.", "The gap of a halide in r²SCAN+rVV10 is typically 25 to 35% too narrow, by our tests."], "values": {"powder_d_pm_per_V": 20.5, "largest_d_with_pump_and_harmonic_polarised_alike_pm_per_V": 33.1, "light_polarised_for_that_d": "at θ = 44° from z and φ = 109° from x", "d_pm_per_V": {"d23": -23.6, "d22": -16.8, "d16": -8.0, "d14": 5.44}, "refractive_indices_for_light_polarised": {"at θ = 71° from z and φ = 0° from x": 2.152, "along b": 2.188, "at θ = 19° from z and φ = 180° from x": 2.496}, "miller_ratio_pm_per_V": 0.274}, "structure": {"cell": {"a": 13.062, "b": 3.97, "c": 7.656, "beta": 107.62}, "sites": [["Tl", "2a", 0, 0, 0], ["Nb", "2b", 0, 0.5547, 0.5], ["O", "2b", 0, 0.9997, 0.5], ["Br", "4c", 0.1421, 0.4896, 0.3358], ["Br", "4c", 0.1467, 0.4902, 0.8084]], "relaxed_in": "r²SCAN+rVV10", "starting_structure": "a calculated one from the Materials Project"}, "ground_state": {"method": "r²SCAN+rVV10", "program": "dft", "energy_above_hull_meV_per_atom": 0, "magnetic_order": "none"}, "run_times": {"this_property": ["r²SCAN DFPT Raman tensors and χ⁽²⁾ with their ground state (7 atoms, 108 k-points, 320-point k-mesh for the density and further k-points of its own for the field's response): 1.8 min on 16 vCPUs (AMD EPYC)."]}}